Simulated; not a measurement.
{"formula": "NiPd(BO3)2", "space_group": "R-3", "property": "relaxed structure and formation energy", "method": {"name": "r²SCAN+U (U = 2.4 eV on Ni)", "program": "dft", "known_error": "On oxides and halides with a U in our tests, it missed measured formation enthalpies by 0.03 eV per atom and volumes by 1% on average. Its competing phases and elements may have used one too. Put on one zero, their energies agreed within 0.13 meV per atom in nine of ten, but about one magnetic run in fifty ended in another state."}, "notes": ["A learned potential took the relaxation's first steps, and DFT finished it. No distortion of lower symmetry was looked for, except any that an order of spins or orbitals brings, so the crystal may be unstable against one.", "The hull is built from a list of measured and predicted phases of these elements, in the same method. Most of those were relaxed by a learned potential and then loosely by DFT, which in a few left the potential's cell as it was.", "The energies of the metals with a U, and of O₂, F₂ and Cl₂, each have a shift that is fitted to measured formation enthalpies.", "Our list of phases has no other structure of this formula, so none was compared.", "Its gap is called direct or indirect in the zone of the magnetic cell, which is twice as large as the crystal's primitive cell and folds its bands.", "In our tests on oxides of divalent Mn or Ni, the gap in r²SCAN with a U was mostly too narrow, by up to 1.8 eV.", "r²SCAN+U can choose the wrong magnetic order, or give one to a crystal that really has none."], "values": {"formation_energy_eV_per_atom": -1.768, "energy_above_hull_meV_per_atom": 0, "band_gap_eV": 1.93, "gap_is_direct": false, "least_direct_gap_eV": 1.97, "density_g_per_cm3": 5.22, "volume_Å3_per_atom": 8.99, "magnetic_order": "antiferromagnetic", "kind_of_order_is_decided_in_this_method": true, "net_moment_μB_per_formula_unit": 0.0, "dimensions_of_bonding": 3, "is_polar": false, "nearest_neighbours_Å": {"B–O": 1.37, "Pd–O": 2.01, "Ni–O": 2.06}, "neighbours": {"Ni": "6 O at 2.06 Å [NiO₆ octahedron]", "Pd": "6 O at 2.01 Å [PdO₆ octahedron]", "B": "3 O at 1.37 Å", "O": "1 B at 1.37 Å, 1 Pd at 2.01 Å and 1 Ni at 2.06 Å"}, "shortest_distances_of_other_pairs_Å": {"Ni–Pd": 3.61}, "lowest_mixture_of_other_formulas": [{"formula": "NiB4O7", "space_group": "P6_522", "share_of_atoms": 0.6, "formation_energy_eV_per_atom": -2.418, "structure_is_from": "OQMD"}, {"formula": "NiPdO3", "space_group": "R-3", "share_of_atoms": 0.25, "formation_energy_eV_per_atom": -0.86, "structure_is_by_analogy": true}, {"formula": "PdO2", "space_group": "Pnnm", "share_of_atoms": 0.15, "formation_energy_eV_per_atom": -0.547, "structure_is_by_analogy": true}], "energy_above_that_mixture_meV_per_atom": -20}, "structure": {"cell": {"a": 4.63, "c": 14.526}, "sites": [["Ni", "3a", 0, 0, 0], ["Pd", "3b", 0, 0, 0.5], ["B", "6c", 0, 0, 0.2454], ["O", "18f", 0.003, 0.298, 0.2477]], "relaxed_in": "r²SCAN+U (U = 2.4 eV on Ni)", "before_relaxation": {"source": "a guess, made by putting other elements into another crystal's structure, and relaxing or resizing it with learned potentials", "space_group": "R-3", "cell": {"a": 4.62, "c": 14.469}, "sites": [["Ni", "3a", 0, 0, 0], ["Pd", "3b", 0, 0, 0.5], ["B", "6c", 0, 0, 0.2463], ["O", "18f", 0.0019, 0.2987, 0.2485]]}}, "notes_on_the_results": {"notes": ["Through its 6 O, Ni shares corners with 6 Pd and 6 B. Through its 6 O, Pd shares corners with 6 Ni and 6 B. Through its 3 O, B shares corners with 3 Ni and 3 Pd.", "The formation energy is relative to Ni's fitted energy, fcc Pd (ferromagnetic in r²SCAN, unlike the real metal; the moments lower that metal by about 10 meV per Pd atom), α-rhombohedral B and O₂'s fitted energy.", "The relaxed crystal is itself among the listed phases, one built by analogy with a form of NiSnB₂O₆.", "Occupations of the d shells' natural orbitals, out of 1 for each spin, with U = 2.4 eV on Ni: Ni, majority 1.00 × 3, 0.99 × 2 and minority 1.00, 0.99 × 2, 0.13 × 2."]}, "run_times": {"relaxation_and_ground_state": ["The learned potential PET-OMat, first guess at the structure, which DFT may not use (10 atoms): 12 s on 4 vCPUs (AMD EPYC).", "r²SCAN+U single point, 8 runs: from 4 s (10 atoms, 81 k-points, light settings) to 13 s (10 atoms, 100 k-points, spin-polarised) on 4 vCPUs (AMD EPYC), summing to 57 s.", "r²SCAN+U single point, 4 runs (spin-polarised): from 8 s (20 atoms, 54 k-points, light settings) to 31 s (20 atoms, 256 k-points) on 16 vCPUs (AMD EPYC), summing to 60 s.", "r²SCAN+U relaxation (10 atoms, 100 k-points, spin-polarised, 6 steps): 20 s on 4 vCPUs (AMD EPYC).", "r²SCAN+U single point with band energies, 3 runs (20 atoms, 256 k-points, spin-polarised): from 30 s (bands at 60 k-points) to 41 s (bands at 218 k-points) on 16 vCPUs (AMD EPYC), summing to 1.8 min.", "Together these used 50 vCPU-minutes."]}}